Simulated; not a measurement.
{"formula": "Nb2Ni4Zn3", "space_group": "P-3m1", "property": "optical response and colour of a metal", "method": {"name": "r²SCAN", "program": "dft", "known_error": "In our tests on 21 metals, its reflectance near 633 nm missed the measured one by 4 percentage points in the median, but by 19 to 28 in copper, TiN and AuAl₂, and in an earlier test by 38 in VN."}, "notes": ["The spectrum is that of independent particles, without local fields or spin–orbit coupling. The free electrons' damping isn't calculated, but taken as 0.1 eV. The transitions between bands are smeared by 0.1 eV, and their lifetimes, which would smooth peaks and dips, are left out.", "A reflectance is a flat surface's at normal incidence, and the colour is that of its mirror reflection in daylight. They and ε are means over polarisations. The film is free-standing and has that mean ε, and the sunlight is AM1.5G. The sphere is far smaller than the wavelength, and a value for a range is a mean over photon energy. The dip is the lowest clear local minimum from 390 to 750 nm, and its place is only rough.", "The lowest plasmon is taken as the first energy at which ε₁ rises through zero with an ε₂ under 2, or under 5 if that zero is sharp. The strongest peak of energy loss can lie far higher. Over 8 eV ε₁ often grazes zero, so the plasmon can be many eV wide, and another zero could have counted. Its energy hasn't been tested against measurement."], "values": {"unscreened_plasma_energy_of_free_electrons_eV": 3.39, "least_unscreened_plasma_energy_over_polarisations_eV": 3.24, "polarisation_of_plasmon_and_onset": "along c", "lowest_plasmon_eV": 15.35, "interband_onset_eV": null, "reflectance_percent": {"450 nm": 55, "550 nm": 53, "633 nm": 54, "650 nm": 54}, "permittivity_at_633_nm": {"ε1": 7.6, "ε2": 26}, "dip_in_reflectance": {"wavelength_nm": 740, "reflectance_percent": 52}, "interband_ε2": {"0.5 eV": 54, "0.75 eV": 29, "1 eV": 27, "1.25 eV": 24, "1.5 eV": 24, "2 eV": 25, "3 eV": 22, "5 eV": 6.7}, "colour_CIELAB": {"L*": 78, "a*": 2, "b*": -2, "C*": 2}, "sunlight_absorbed_by_an_opaque_piece_percent": 44, "daylight_through_a_10_nm_film_percent": 18, "width_of_hyperbolic_range_eV": 0.0, "absorption_of_a_small_sphere_in_water_um2_per_um3": {"400 to 700 nm": 9.9, "700 to 1350 nm": 4.7}, "mean_interband_ε2_from_800_to_2500_nm": 29}, "structure": {"cell": {"a": 4.165, "c": 7.801}, "sites": [["Nb", "2d", "1/3", "2/3", 0.2186], ["Ni", "2c", 0, 0, 0.3458], ["Ni", "2d", "1/3", "2/3", 0.8989], ["Zn", "1a", 0, 0, 0], ["Zn", "2d", "1/3", "2/3", 0.5732]], "relaxed_in": "r²SCAN", "starting_structure": "a calculated one from the Alexandria database"}, "ground_state": {"method": "r²SCAN", "program": "dft", "energy_above_hull_meV_per_atom": 83, "magnetic_order": "none"}, "notes_on_the_results": {"notes": ["The free electrons' plasma energy is 3.39 eV (3.2 across c and 3.7 along c). The plasmon is given for light polarised along c, where the crystal conducts best. That polarisation's ε₁ first rises through zero at 1.03 eV, but with an ε₂ of 27 that is too damped to count as a plasmon. The lowest zero that is sharp, or has little loss, is the plasmon at 15.35 eV.", "For light polarised along c, the ε₂ of the transitions between bands is already over 1 at 0.3 eV, the lowest energy that is looked at, so no onset is given. A clear window, in which it stays under 1 just above the plasmon, is looked for only where the plasmon lies under 5 eV.", "At 633 nm, depending on the polarisation, it reflects 55% across c and 53% along c, a contrast of 2 points.", "The absorption of a small sphere of it in water has no strong, clear peak between 0.5 and 5 eV, but rises to 80 μm² per μm³ by 5 eV. The sphere's plasmon needs ε₁ near −3.5 and a small ε₂.", "From 7.00 eV to 7.56 eV, ε₁ is negative for one polarisation and positive for another, and that is the widest of several such stretches. But to count as hyperbolic it has to be larger in size than ε₂ in both, and no such range is 0.05 eV wide. Within that stretch it comes nearest at 7.31 eV, where ε is −0.58 + 5.6i across c and 0.57 + 5.5i along c."]}, "run_times": {"this_property": ["r²SCAN single point with independent-particle optics (9 atoms, 576 k-points, 136 bands, k·p interpolation between the k-points): 94 s on 4 vCPUs (Intel Xeon)."]}}